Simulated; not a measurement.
{"formula": "AuZn15", "space_group": "P-6m2", "property": "Mössbauer parameters", "of": {"nucleus": "197Au"}, "method": {"name": "r²SCAN", "program": "dft", "known_error": "Those of linear gold(I) were 11 to 38% too small, and those of square-planar gold(III) up to 1.9 mm/s off, most of all where the measured one is near zero."}, "notes": ["Spin–orbit coupling is left out, which can move the gradients at and beside Au. In our tests it moved some heavy elements' by next to nothing, and Bi's in Bi₂Se₃ by over half."], "values": {"sites": {"Au": {"isomer_shift_mm_per_s": null, "quadrupole_splitting_mm_per_s": 0.34, "Vzz_1e21_V_per_m2": 3.25, "asymmetry": 0, "Vzz_axis": "along c"}}}, "structure": {"cell": {"a": 5.431, "c": 8.941}, "sites": [["Au", "1a", 0, 0, 0], ["Zn", "1b", 0, 0, 0.5], ["Zn", "2h", "1/3", "2/3", 0.2539], ["Zn", "3j", 0.4982, 0.5018, 0], ["Zn", "3k", 0.4998, 0.5002, 0.5], ["Zn", "6n", 0.8315, 0.1685, 0.2529]], "relaxed_in": "r²SCAN", "starting_structure": "a calculated one from the Alexandria database"}, "ground_state": {"method": "r²SCAN", "program": "dft", "energy_above_hull_meV_per_atom": 8, "magnetic_order": "none"}, "notes_on_the_results": {"notes": ["The parameters are for atoms at rest. Velocities are for the γ ray of 77.3 keV. The splitting has the sign of eQVzz, for the ground level's tabulated quadrupole moment Q of +547 mb (Stone, IAEA, INDC(NDS)-0833, 2021).", "At Au the isomer shift comes out as +2.22 mm/s.", "At Au, a coarser mesh of k-points changes the quadrupole splitting by 0.08 mm/s.", "By Löwdin's projections in the DFT code, Au's d orbitals hold 9.76 electrons, and dxy + dx²−y² − (dxz + dyz)/2 − dz² is 0.00, with z along the axis of Vzz. These counts move charge from anions to cations, so they compare only between sites with like neighbours, and to about 0.03 electron. A positive imbalance makes Vzz more positive, but uneven p orbitals, which aren't counted, often outweigh it.", "The isomer shift is against a source in Pt, from the density at the nucleus by a straight line that is fitted to the measured shifts of 12 sites. It misses those by nearly a fifth of their range, so the shift isn't given as a value."]}, "run_times": {"this_property": ["r²SCAN single point with electric field gradients (16 atoms, 1,008 k-points): 98 s on 4 vCPUs (Intel Xeon).", "r²SCAN single point with electric field gradients on a coarser k-mesh as a check (16 atoms, 486 k-points): 44 s on 4 vCPUs (Intel Xeon).", "r²SCAN single point (16 atoms, 1,152 k-points): 31 s on 16 vCPUs (AMD EPYC).", "Together these used 18 vCPU-minutes."]}}